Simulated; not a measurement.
{"formula": "Ag4MgPd3O8", "space_group": "C2/m", "property": "electric field gradients and quadrupole couplings", "method": {"name": "r²SCAN", "program": "dft", "known_error": "In our tests on 74 crystals, none a known magnet or with a U, 83 quadrupole couplings lay typically 10% from the measured ones, but small ones can be far off, and in four salts with nearly degenerate d orbitals Fe's Mössbauer splittings were mostly 1.6 to 3 times too large."}, "notes": ["The gradients are for atoms at rest. Vzz is the tensor's principal value of largest size. A coupling is the size of eQVzz/h, for the isotope's tabulated quadrupole moment Q (Stone, IAEA, INDC(NDS)-0833, 2021). A site's number counts its element's sites in the structure's order.", "The gradients are those of the magnetic state, whose order, uneven filling of the orbitals or slight distortion can give a site a gradient or an asymmetry that the structure's symmetry forbids. Where it makes a site's atoms differ, the largest is given. An NQR line leaves out the hyperfine field of that order, which would split it.", "The remaining notes are on the crystal's structure and ground state.", "Without a U, r²SCAN can turn an insulating oxide or halide with moments into a metal.", "r²SCAN can give a metal moments that are too large, or that the real one lacks, and can choose the wrong order."], "caution": "Some of these results are doubtful; see the notes after them.", "structure": {"cell": {"a": 10.81, "b": 6.149, "c": 7.175, "beta": 119.46}, "sites": [["Ag", "2a", 0, 0, 0], ["Ag", "2b", 0, 0.5, 0], ["Ag", "4e", 0.25, 0.25, 0], ["Mg", "2c", 0, 0, 0.5], ["Pd", "2d", 0, 0.5, 0.5], ["Pd", "4f", 0.25, 0.25, 0.5], ["O", "4i", 0.1142, 0, 0.3338], ["O", "4i", 0.3754, 0, 0.6741], ["O", "8j", 0.1394, 0.2554, 0.662]], "relaxed_in": "r²SCAN", "starting_structure": "a guess, made by putting other elements into another crystal's structure, and relaxing or resizing it with learned potentials"}, "values": {"sites": {"Ag1": {"Vzz_1e21_V_per_m2": -17.0, "asymmetry": 0.11}, "Ag2": {"Vzz_1e21_V_per_m2": -17.5, "asymmetry": 0.12}, "Ag3": {"Vzz_1e21_V_per_m2": -16.5, "asymmetry": 0.11}, "Mg": {"Vzz_1e21_V_per_m2": 1.14, "asymmetry": 0.01, "Vzz_axis": "at 63° to its shortest bond (to O)", "isotope": "25Mg", "quadrupole_coupling_size_MHz": 5.47, "highest_NQR_line_MHz": 1.64}, "Pd1": {"Vzz_1e21_V_per_m2": null}, "Pd2": {"Vzz_1e21_V_per_m2": null}, "O1": {"Vzz_1e21_V_per_m2": -10.9, "asymmetry": 0.02, "isotope": "17O", "quadrupole_coupling_size_MHz": 6.73, "highest_NQR_line_MHz": 2.02}, "O2": {"Vzz_1e21_V_per_m2": -7.07, "asymmetry": 0.03, "isotope": "17O", "quadrupole_coupling_size_MHz": 4.38, "highest_NQR_line_MHz": 1.31}, "O3": {"Vzz_1e21_V_per_m2": -10.3, "asymmetry": 0.23, "isotope": "17O", "quadrupole_coupling_size_MHz": 6.4, "highest_NQR_line_MHz": 1.9}}}, "ground_state": {"method": "r²SCAN", "program": "dft", "energy_above_hull_meV_per_atom": 0, "magnetic_order": "ferromagnetic", "kind_of_order_is_decided_in_this_method": false}, "notes_on_the_results": {"notes": ["In 10²¹ V/m², Vzz comes out as −5.18 (asymmetry 0.06) at Pd1 and +1.37 (asymmetry 0.72) at Pd2. That isn't given as a value, since it's what is left of large parts that cancel, on which our codes have disagreed.", "At Ag1, Ag2, Ag3, O1, O2 and O3, a coarser mesh of k-points may change the gradient by up to a quarter, or by 0.04 × 10²¹ V/m² where it is small.", "The remaining notes are on the crystal's structure and ground state.", "The crystal's relaxation began in space group R-3m with 16 atoms in the primitive cell, and didn't keep that symmetry.", "The magnetic order is undecided, since the orders that were compared may have ended in different structures or states."]}, "run_times": {"this_property": ["r²SCAN single point with electric field gradients, 2 runs (16 atoms, spin-polarised): 57 s (448 k-points) and 2.2 min (972 k-points) on 16 vCPUs (AMD EPYC)."]}}